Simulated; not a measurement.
{"formula": "MgCuSi", "space_group": "Imm2", "property": "relaxed structure and formation energy", "method": {"name": "r²SCAN", "program": "dft", "known_error": "On alloys and other crystals with few anions or none in our tests, it missed measured formation enthalpies by 0.05 eV per atom and volumes by 1.5% on average. Its competing phases and elements may have used any of our builds. Put on one zero, their energies agreed within 0.13 meV per atom in nine of ten, but about one magnetic run in fifty ended in another state."}, "notes": ["A learned potential took the relaxation's first steps, and DFT finished it. No distortion of lower symmetry was looked for, except any that an order of spins or orbitals brings, so the crystal may be unstable against one.", "The hull is built from a list of measured and predicted phases of these elements, in the same method. Most of those were relaxed by a learned potential and then loosely by DFT, which in a few left the potential's cell as it was.", "In our tests the cohesive energies of 22 transition metals missed by 0.4 eV per atom on average, and a compound carries its elements' errors in proportion.", "The states at the Fermi level are averaged over about 0.1 eV.", "A label such as Mg1 counts that element's sites, in the structure's order.", "The formation energy is relative to hcp Mg, fcc Cu and diamond Si."], "structure": {"cell": {"a": 4.075, "b": 6.238, "c": 7.116}, "sites": [["Mg", "2a", 0, 0, 0], ["Mg", "2b", 0, 0.5, 0.0823], ["Cu", "4d", 0, 0.2203, 0.3807], ["Si", "4d", 0, 0.3011, 0.7095]], "relaxed_in": "r²SCAN", "before_relaxation": {"source": "a calculated one from the Alexandria database", "space_group": "Imm2", "cell": {"a": 4.113, "b": 6.275, "c": 7.184}, "sites": [["Mg", "2a", 0, 0, 0], ["Mg", "2b", 0, 0.5, 0.0792], ["Cu", "4d", 0, 0.224, 0.3789], ["Si", "4d", 0, 0.3008, 0.7082]]}}, "values": {"formation_energy_eV_per_atom": -0.134, "energy_above_hull_meV_per_atom": 61, "cohesive_energy_eV_per_atom": 3.56, "band_gap_eV": 0.0, "states_at_fermi_level_per_eV_per_atom": 0.21, "unenhanced_sommerfeld_coefficient_mJ_per_K2_per_mol_of_atoms": 0.49, "density_g_per_cm3": 4.26, "volume_Å3_per_atom": 15.07, "magnetic_order": "none", "dimensions_of_bonding": 3, "is_polar": true, "nearest_neighbours_Å": {"Cu–Si": 2.38, "Mg–Cu": 2.75, "Mg–Si": 2.79}, "neighbours": {"Mg1": "6 Si (2 at 2.79 and 4 at 2.81 Å), 6 Cu (4 at 2.81 and 2 at 3.04 Å) and 2 Mg at 3.17 Å", "Mg2": "6 Cu (2 at 2.75 and 4 at 2.85 Å), 6 Si (4 at 2.92 and 2 at 2.93 Å) and 2 Mg at 3.17 Å", "Cu": "3 Si (2 at 2.38 and 1 at 2.39 Å), 6 Mg at 2.75 to 3.04 Å and 1 Cu at 2.75 Å", "Si": "3 Cu (2 at 2.38 and 1 at 2.39 Å), 1 Si at 2.48 Å and 6 Mg at 2.79 to 2.93 Å"}, "lowest_mixture_of_other_formulas": [{"formula": "Mg2Cu3Si", "space_group": "P6_3/mmc", "share_of_atoms": 0.667, "formation_energy_eV_per_atom": -0.241, "structure_is_from": "the Materials Project"}, {"formula": "Mg2Si", "space_group": "Fm-3m", "share_of_atoms": 0.167, "formation_energy_eV_per_atom": -0.204, "structure_is_from": "the Materials Project"}, {"formula": "Si", "share_of_atoms": 0.167}], "energy_above_that_mixture_meV_per_atom": 61}, "notes_on_the_results": {"notes": ["Another structure of this formula, one from Alexandria in space group P4/nmm, lies 22 meV per atom below the crystal. That structure has a formation energy of −0.156 eV per atom and 15.6 Å³ per atom, and is listed with 6 atoms in its primitive cell. On its own mesh of k-points, that structure's gap is zero in r²SCAN.", "No lower state came from starting with parallel spins."]}, "run_times": {"relaxation_and_ground_state": ["The learned potential PET-MAD, first guess at the structure, which DFT may not use (6 atoms): 11 s on 4 vCPUs (AMD EPYC).", "r²SCAN single point, 5 runs (6 atoms): from 9 s (360 k-points, light settings) to 24 s (360 k-points, spin-polarised, light settings) on 4 vCPUs (Intel Xeon), summing to 77 s.", "r²SCAN relaxation (6 atoms, 500 k-points, 6 steps): 44 s on 4 vCPUs (Intel Xeon).", "r²SCAN relaxation (6 atoms, 1,008 k-points, 4 steps): 10 s on 16 vCPUs (Intel Xeon).", "r²SCAN single point with band energies (6 atoms, 576 k-points, bands at 356 k-points): 19 s on 16 vCPUs (Intel Xeon).", "Together these used 17 vCPU-minutes."]}}